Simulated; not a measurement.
{"formula": "K2NaAcCl6", "space_group": "P2_1/c", "property": "relaxed structure and formation energy", "method": {"name": "r²SCAN+rVV10", "program": "dft", "known_error": "On compounds with a large volume per atom in our tests, it missed measured formation enthalpies by 0.06 eV per atom and volumes by 1.7% on average."}, "notes": ["A learned potential took the relaxation's first steps, and DFT finished it. No distortion of lower symmetry was looked for, except any that an order of spins or orbitals brings, so the crystal may be unstable against one.", "The values with spin–orbit coupling rest on a further run, with no atom moved. All the others leave it out.", "The hull is built from a list of measured and predicted phases of these elements, in the same method. Most of those were relaxed by a learned potential and then loosely by DFT, which in a few left the potential's cell as it was.", "A label such as Cl1 counts that element's sites, in the structure's order.", "The formation energy is relative to bcc K, bcc Na, fcc Ac and Cl₂ molecules.", "Actinium has no stable isotope, so this crystal is radioactive.", "The gap of a halide in r²SCAN+rVV10 is typically 25 to 35% too narrow, by our tests."], "values": {"formation_energy_eV_per_atom": -2.48, "energy_above_hull_meV_per_atom": 71, "cohesive_energy_eV_per_atom": 3.95, "band_gap_eV": 6.09, "gap_is_direct": true, "least_direct_gap_eV": 6.09, "density_g_per_cm3": 2.99, "volume_Å3_per_atom": 30.0, "magnetic_order": "none", "formation_energy_with_spin_orbit_eV_per_atom": -2.479, "band_gap_with_spin_orbit_eV": 6.06, "least_direct_gap_with_spin_orbit_eV": 6.06, "dimensions_of_bonding": 3, "is_polar": false, "nearest_neighbours_Å": {"Na–Cl": 2.77, "Ac–Cl": 2.87, "K–Cl": 3.11}, "neighbours": {"K": "8 Cl at 3.11 to 3.94 Å [1 more Cl at 4.47 Å]", "Na": "6 Cl (2 at 2.77, 2 at 2.78 and 2 at 2.79 Å) [NaCl₆ octahedron, angles 86 to 94°]", "Ac": "6 Cl at 2.87 Å [AcCl₆ octahedron]", "Cl1": "1 Na at 2.78 Å, 1 Ac at 2.87 Å and 3 K (1 at 3.12, 1 at 3.35 and 1 at 3.64 Å)", "Cl2": "1 Na at 2.77 Å, 1 Ac at 2.87 Å and 3 K (1 at 3.12, 1 at 3.31 and 1 at 3.94 Å)", "Cl3": "1 Na at 2.79 Å, 1 Ac at 2.87 Å and 2 K at 3.11 and 3.13 Å"}, "lowest_mixture_of_other_formulas": [{"formula": "KAcCl4", "space_group": "Pnma", "share_of_atoms": 0.6, "formation_energy_eV_per_atom": -2.773, "structure_is_by_analogy": true}, {"formula": "KCl", "space_group": "Fm-3m", "share_of_atoms": 0.2, "formation_energy_eV_per_atom": -2.288, "structure_is_from": "the Materials Project"}, {"formula": "NaCl", "space_group": "Fm-3m", "share_of_atoms": 0.2, "formation_energy_eV_per_atom": -2.147, "structure_is_from": "the Materials Project"}], "energy_above_that_mixture_meV_per_atom": 71}, "structure": {"cell": {"a": 7.287, "b": 7.798, "c": 12.586, "beta": 122.96}, "sites": [["K", "4e", 0.2108, 0.0822, 0.7437], ["Na", "2a", 0, 0, 0], ["Ac", "2d", 0.5, 0, 0.5], ["Cl", "4e", 0.1201, 0.1955, 0.4382], ["Cl", "4e", 0.2425, 0.6928, 0.4336], ["Cl", "4e", 0.373, 0.0468, 0.2424]], "relaxed_in": "r²SCAN+rVV10", "before_relaxation": {"source": "a calculated one from the Alexandria database", "space_group": "P2_1/c", "cell": {"a": 7.566, "b": 7.911, "c": 12.927, "beta": 123.57}, "sites": [["K", "4e", 0.2137, 0.0703, 0.7421], ["Na", "2a", 0, 0, 0], ["Ac", "2d", 0.5, 0, 0.5], ["Cl", "4e", 0.1369, 0.2011, 0.4395], ["Cl", "4e", 0.2334, 0.7043, 0.4312], ["Cl", "4e", 0.3747, 0.0492, 0.2473]]}}, "notes_on_the_results": {"notes": ["Through its 6 Cl, Na shares corners with 6 Ac. Through its 6 Cl, Ac shares corners with 6 Na. That count leaves out K.", "Another structure of this formula, one built by analogy with a form of K₂NaLuCl₆, in space group Fm-3m, lies 93 meV per atom above the crystal.", "No moments survive from a start with parallel spins.", "The band gap is direct, at Γ. The valence bands are as high at a point near k = (0.5, 0.25, 0), to within 0.01 eV. Here k is in the reciprocal axes of the conventional cell."]}, "run_times": {"relaxation_and_ground_state": ["The learned potential PET-MAD, first guess at the structure, which DFT may not use (20 atoms): 14 s on 4 vCPUs (AMD EPYC).", "r²SCAN+rVV10 single point, 2 runs (20 atoms): 23 s (72 k-points) and 37 s (18 k-points, spin-polarised) on 16 vCPUs (Intel Xeon).", "r²SCAN+rVV10 single point (20 atoms, 12 k-points): 56 s on 4 vCPUs (Intel Xeon).", "r²SCAN+rVV10 relaxation (20 atoms, 18 k-points, 6 steps): 87 s on 16 vCPUs (Intel Xeon).", "r²SCAN+rVV10 single point with band energies, 2 runs (20 atoms, 24 k-points): 19 s (bands at 54 k-points) and 28 s (bands at 30 k-points) on 16 vCPUs.", "r²SCAN+rVV10+SOC single point with band energies (20 atoms, 12 k-points, bands at 12 k-points): 81 s on 16 vCPUs (AMD EPYC).", "Together these used 78 vCPU-minutes."]}}